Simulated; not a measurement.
{"material": "amorphous Ti₄₇Si₂₇Hf₂₆ oxide", "family": "amorphous high-κ oxides", "design": {"base": "Ti", "second": "Hf", "second_percent": 26, "third": "Si", "third_percent": 27, "fourth": null, "fourth_percent": 0, "nitrogen": 0}, "nominal_atomic_percent": {"Hf": 8.67, "O": 66.67, "Si": 9.0, "Ti": 15.67}, "method": "One cell of this glass, which learned potentials quenched from the melt and DFT then relaxed. One cell's values scatter about the glass's. Springs kept the hot anions from pairing. So fast a quench leaves more disorder than a real glass has, and the composition may really crystallise or unmix. VASP then calculated the cells in r²SCAN+rVV10 at one k-point, without spin. A cell counts as relaxed if no force is over 0.15 eV/Å. A learned potential proposes how the ions follow a strain or a field, and directions in which it slides are pinned. That can leave one cell's modulus a fifth too high. The moduli are Voigt's averages, an upper bound. Neighbours are counted within 1.32 times the cation's usual distance to its three nearest anions, and their means are over the cations. The mean bond length averages each kind of bond's median. The formation energy is from the elements' crystals and molecules, whose runs had their own cutoff and k-meshes, with no correction. The electrons' responses are plain r²SCAN's. The spectrum is of independent electrons on a finer mesh, with the empty bands raised by HSE06's shift. Tauc's line is fitted where α is 30,000 to 200,000 per cm, and no gap is given where it ends well below the cells' lowest transitions. The index is at 633 nm, from ε∞ in a finite field, with that spectrum's dispersion.", "check_against_measurements": {"summary": "Against measurements on dense films and bulk glasses of oxides and oxynitrides, this method's mean error, and its root-mean-square error in a change, were: density 1% low and 5% (45 cases); Young's modulus 18% low and 21% (29 cases); index 1% high and 3% (34 cases); dielectric constant κ 3% low and 37% (76 cases); Tauc gap 13% low and 23% (31 cases, and 1 with no value). Over amorphous materials of all sorts, they were 1% high and 2% for 50 bond lengths, and 1% high and 13% for 53 coordination numbers. No formation energy or thermal conductivity was compared.", "properties": {"density": {"bar": "met", "least_change_taken_as_resolved": "12%"}, "Young's modulus": {"bar": "missed, with an error in a change of 21% (23% among films), against a bar of 11% and 64% for predicting no change", "least_change_taken_as_resolved": "26%"}, "refractive index": {"bar": "missed, with an error in a change of 4.1% among films, against a bar of 3.5% and 19% for predicting no change", "least_change_taken_as_resolved": "7%"}, "dielectric constant κ": {"bar": "missed, with an error in a change of 37% (45% among films), against a bar of 15% and 90% for predicting no change", "least_change_taken_as_resolved": "57%"}, "Tauc gap": {"bar": "missed, with an error in a change of 23%, against a bar of 9% and 39% for predicting no change", "least_change_taken_as_resolved": "26%"}, "mean bond length": {"bar": "missed, with an error in a change of 2.7% among films, against a bar of 2% and 22% for predicting no change", "least_change_taken_as_resolved": "4%"}, "mean coordination number": {"bar": "missed, with an error in a change of 13% (15% among films), against a bar of 10% and 69% for predicting no change", "least_change_taken_as_resolved": "17%"}}}, "atoms_in_the_cell": {"Hf": 9, "O": 68, "Si": 9, "Ti": 16}, "density_g_per_cm3": 4.61, "youngs_modulus_gpa": 97.64, "mean_coordination": 5.235, "mean_bond_length_angstrom": 1.928, "formation_energy_ev_per_atom": -3.302, "static_dielectric_constant": 13.874, "refractive_index": 1.985, "tauc_gap_ev": 4.222, "bulk_modulus_gpa": 73.284, "shear_modulus_gpa": 38.202, "electronic_dielectric_constant": 3.784, "hse06_gap_between_levels_at_gamma_ev": 4.205, "failures": [], "structure_from_the_learned_potential": {"cubic_cell_side_angstrom": 11.039, "positions_angstrom": {"Hf": [[8.518, 2.911, 1.075], [8.782, 5.033, 3.622], [3.217, 5.458, 10.186], [2.199, 10.138, 6.217], [6.858, 5.58, 6.392], [5.354, 5.437, 1.649], [6.768, 7.984, 3.936], [6.779, 7.868, 9.52], [4.656, 8.664, 1.325]], "O": [[8.403, 4.487, 10.346], [1.156, 5.919, 7.143], [5.377, 8.346, 5.287], [9.744, 1.081, 1.72], [10.478, 5.28, 4.605], [7.467, 6.065, 8.511], [3.92, 9.763, 7.003], [2.563, 5.325, 4.759], [7.939, 4.037, 5.381], [1.281, 8.669, 7.167], [6.302, 2.966, 10.453], [4.051, 4.197, 0.67], [8.197, 8.889, 8.564], [4.051, 3.131, 5.174], [6.174, 0.519, 8.993], [1.878, 9.865, 4.265], [6.211, 9.721, 2.51], [8.416, 1.256, 10.631], [7.255, 4.489, 1.815], [3.241, 1.716, 2.235], [4.064, 6.798, 0.418], [1.288, 3.301, 6.111], [8.956, 7.345, 10.674], [5.606, 1.186, 4.048], [2.316, 7.114, 9.428], [9.054, 3.013, 3.12], [0.051, 8.264, 1.213], [10.962, 0.496, 10.381], [10.052, 2.18, 5.748], [4.89, 0.508, 0.463], [4.83, 5.042, 9.136], [6.576, 6.179, 10.997], [10.068, 10.924, 4.268], [5.924, 8.937, 10.902], [2.294, 1.489, 10.847], [10.47, 2.997, 11.016], [7.868, 1.334, 7.129], [9.525, 4.222, 7.668], [2.412, 8.102, 2.067], [6.495, 10.147, 6.77], [6.896, 3.809, 7.692], [7.153, 6.036, 4.378], [7.836, 7.415, 6.293], [1.848, 3.831, 10.331], [8.248, 9.198, 4.096], [5.476, 7.261, 2.5], [4.975, 5.435, 5.946], [9.927, 7.111, 7.899], [5.261, 1.424, 6.697], [1.33, 3.753, 1.824], [5.543, 7.96, 7.985], [9.696, 9.254, 6.31], [0.903, 1.709, 3.685], [1.577, 6.085, 0.627], [1.09, 0.631, 6.642], [6.944, 1.499, 1.581], [9.237, 9.839, 0.252], [9.779, 4.938, 1.527], [1.407, 10.699, 1.915], [3.868, 10.402, 2.374], [3.007, 9.423, 11.019], [0.267, 8.434, 9.906], [8.322, 6.852, 2.398], [10.898, 5.532, 9.86], [0.159, 2.314, 8.254], [10.781, 8.417, 3.968], [4.659, 4.781, 3.326], [3.292, 0.688, 5.046]], "Si": [[0.406, 2.074, 6.658], [9.697, 9.392, 4.687], [9.633, 0.364, 0.243], [5.325, 9.006, 6.763], [10.076, 8.5, 10.976], [6.465, 0.59, 7.404], [4.069, 4.709, 4.818], [4.611, 1.644, 5.248], [8.863, 8.223, 7.249]], "Ti": [[2.693, 3.01, 1.009], [1.759, 7.849, 0.172], [9.38, 5.458, 8.942], [3.025, 0.031, 0.731], [0.326, 4.694, 0.516], [0.639, 2.134, 9.956], [0.989, 5.008, 5.588], [10.176, 1.533, 3.635], [2.311, 0.569, 3.41], [1.042, 9.006, 2.778], [6.426, 1.213, 10.645], [5.652, 0.385, 2.405], [8.53, 2.98, 6.731], [6.545, 4.494, 9.355], [0.835, 7.343, 8.211], [8.257, 6.022, 0.837]]}}, "structure_relaxed_by_dft": {"cubic_cell_side_angstrom": 11.017, "positions_angstrom": {"Hf": [[8.491, 2.912, 1.056], [8.759, 5.018, 3.613], [3.21, 5.444, 10.15], [2.201, 10.115, 6.203], [6.85, 5.575, 6.381], [5.339, 5.414, 1.643], [6.76, 7.968, 3.908], [6.76, 7.843, 9.512], [4.63, 8.631, 1.329]], "O": [[8.392, 4.484, 10.326], [1.145, 5.866, 7.148], [5.368, 8.316, 5.27], [9.734, 1.088, 1.713], [10.452, 5.267, 4.598], [7.453, 6.048, 8.5], [3.916, 9.743, 7.01], [2.56, 5.334, 4.747], [7.92, 4.02, 5.367], [1.276, 8.621, 7.118], [6.327, 2.972, 10.488], [4.027, 4.192, 0.66], [8.172, 8.881, 8.562], [4.028, 3.123, 5.178], [6.164, 0.519, 8.986], [1.891, 9.836, 4.249], [6.192, 9.673, 2.513], [8.406, 1.269, 10.602], [7.242, 4.49, 1.815], [3.225, 1.719, 2.246], [4.064, 6.781, 0.397], [1.296, 3.291, 6.082], [8.926, 7.338, 10.649], [5.596, 1.191, 4.043], [2.313, 7.103, 9.404], [9.034, 3.015, 3.096], [0.05, 8.259, 1.209], [10.955, 0.5, 10.357], [10.028, 2.181, 5.727], [4.878, 0.524, 0.482], [4.825, 5.016, 9.112], [6.565, 6.157, 10.966], [10.087, 10.903, 4.252], [5.909, 8.923, 10.889], [2.282, 1.499, 10.848], [10.439, 3.005, 10.996], [7.874, 1.319, 7.131], [9.511, 4.237, 7.632], [2.423, 8.079, 2.059], [6.49, 10.115, 6.758], [6.889, 3.796, 7.677], [7.137, 6.018, 4.376], [7.823, 7.405, 6.287], [1.83, 3.832, 10.311], [8.237, 9.192, 4.086], [5.449, 7.227, 2.498], [4.967, 5.423, 5.941], [9.905, 7.105, 7.883], [5.264, 1.422, 6.691], [1.311, 3.758, 1.828], [5.534, 7.918, 7.968], [9.679, 9.258, 6.307], [0.899, 1.719, 3.672], [1.582, 6.08, 0.618], [1.067, 0.617, 6.618], [6.949, 1.468, 1.584], [9.212, 9.829, 0.246], [9.754, 4.95, 1.526], [1.401, 10.669, 1.906], [3.861, 10.385, 2.359], [2.999, 9.403, 10.981], [0.264, 8.415, 9.877], [8.292, 6.853, 2.398], [10.88, 5.54, 9.836], [0.153, 2.328, 8.234], [10.765, 8.385, 3.976], [4.659, 4.744, 3.319], [3.283, 0.676, 5.046]], "Si": [[0.401, 2.071, 6.635], [9.685, 9.382, 4.682], [9.623, 0.373, 0.238], [5.313, 8.974, 6.75], [10.051, 8.492, 10.95], [6.465, 0.579, 7.393], [4.06, 4.696, 4.81], [4.597, 1.639, 5.247], [8.844, 8.226, 7.243]], "Ti": [[2.677, 3.01, 1.025], [1.756, 7.842, 0.156], [9.357, 5.459, 8.919], [3.009, 0.027, 0.724], [0.323, 4.703, 0.51], [0.638, 2.148, 9.941], [0.99, 4.997, 5.568], [10.15, 1.542, 3.62], [2.3, 0.573, 3.406], [1.047, 8.974, 2.781], [6.414, 1.202, 10.635], [5.655, 0.369, 2.412], [8.507, 2.978, 6.722], [6.537, 4.476, 9.346], [0.833, 7.311, 8.185], [8.24, 6.017, 0.84]]}}, "run_times": ["melt and quench on the learned potential PET-MAD-S 1.6 (with VASP's single points, to correct its pressure), 6 runs (99 to 102 atoms): 4,249 to 7,494 s each on 4 vCPUs (AMD EPYC, Intel Xeon).", "r²SCAN+rVV10 relaxation in VASP, 6 runs (99 to 102 atoms): 353 to 736 s each on 16 vCPUs (AMD EPYC, Intel Xeon).", "r²SCAN response to a field in VASP, 4 runs (99 to 102 atoms): 2,179 to 3,079 s each on 16 vCPUs (AMD EPYC).", "r²SCAN+rVV10 force constants in VASP, 4 runs (99 to 102 atoms): 551 to 1,633 s each on 16 vCPUs (AMD EPYC, Intel Xeon).", "r²SCAN+rVV10 elastic constants in VASP, 6 runs (99 to 102 atoms): 877 to 2,487 s each on 16 vCPUs (AMD EPYC, Intel Xeon).", "HSE06 levels in VASP, 4 runs (99 to 102 atoms): 169 to 292 s each on 16 vCPUs (AMD EPYC, Intel Xeon).", "r²SCAN optical spectrum in VASP, 4 runs (99 to 102 atoms): 662 to 1,030 s each on 16 vCPUs (AMD EPYC)."]}